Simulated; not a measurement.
{"material": "amorphous Hf₅₅Mg₄₀La₅ oxide", "nominal_atomic_percent": {"Hf": 21.36, "La": 1.94, "Mg": 15.53, "O": 61.17}, "how_its_cells_were_made": "The learned potential PET-MAD-S 1.6 cooled 6 melts of about 100 atoms (starting temperature 4300 to 4500 K) at 96 to 99 K/ps, with its pressure corrected to DFT's, to 45% of their starting temperature, and then to 300 K in a few ps. VASP, in r²SCAN+rVV10 without spin, then relaxed each glass's atoms and volume at 0 K. Springs kept the hot anions from pairing. So fast a quench leaves more disorder than a real glass has, and the composition may really crystallise or unmix.", "cell": "Number 6 of 6. One cell's values scatter about the glass's.", "atoms_in_the_cell": {"Hf": 22, "La": 2, "Mg": 16, "O": 63}, "structure": {"method": "A learned potential's quench, last relaxed in r²SCAN+rVV10 by our DFT code.", "cubic_cell_side_angstrom": 10.832, "positions_angstrom": {"Hf": [[1.34, 6.89, 4.72], [6.6, 2.52, 10.62], [10.07, 1.72, 7.07], [3.82, 4.18, 10.46], [1.24, 7.04, 9.82], [3.31, 10.5, 2.42], [10.46, 7.73, 1.8], [1.13, 4.33, 2.08], [4.46, 7.76, 9.94], [8.08, 7.77, 10.48], [6.55, 6.4, 7.26], [1.94, 1.71, 4.7], [1.0, 10.49, 10.12], [4.05, 4.79, 4.82], [2.43, 9.36, 7.2], [8.96, 10.71, 1.03], [7.93, 8.12, 4.0], [6.12, 5.85, 1.75], [0.42, 4.75, 6.87], [9.5, 2.3, 3.94], [2.4, 1.77, 7.94], [6.11, 2.66, 7.23]], "La": [[9.75, 8.19, 7.18], [5.9, 2.5, 3.13]], "Mg": [[10.43, 2.79, 10.1], [5.1, 10.61, 5.21], [8.5, 4.0, 8.48], [7.71, 0.22, 8.34], [7.89, 10.76, 5.41], [2.95, 7.16, 1.86], [5.81, 9.06, 2.23], [0.61, 0.94, 1.92], [3.8, 1.07, 10.65], [4.63, 7.77, 4.59], [6.22, 10.2, 10.57], [0.2, 9.94, 4.44], [9.54, 5.23, 4.32], [4.94, 10.81, 8.04], [3.48, 6.09, 7.66], [8.74, 4.36, 1.09]], "O": [[0.5, 1.04, 8.56], [8.18, 9.85, 10.02], [2.91, 7.78, 8.37], [9.66, 0.62, 2.74], [7.18, 4.59, 7.21], [7.29, 0.97, 1.03], [10.66, 4.03, 0.7], [0.61, 5.36, 3.7], [2.61, 5.48, 9.46], [2.71, 8.24, 0.09], [5.17, 6.32, 8.74], [5.28, 4.78, 3.28], [4.3, 1.8, 7.46], [6.12, 0.94, 9.37], [2.86, 4.15, 1.33], [3.15, 6.5, 3.87], [2.31, 0.4, 6.3], [7.94, 7.19, 8.58], [7.71, 1.67, 4.51], [0.69, 2.55, 3.08], [9.24, 9.32, 4.86], [5.36, 3.38, 5.55], [10.73, 1.08, 5.24], [6.74, 3.92, 1.35], [7.61, 7.35, 5.82], [1.59, 0.09, 3.44], [6.19, 7.29, 3.18], [10.38, 3.54, 8.28], [2.73, 2.63, 9.7], [4.87, 6.3, 6.06], [6.52, 9.72, 4.09], [6.34, 0.38, 6.67], [4.82, 10.55, 1.09], [8.45, 3.29, 10.25], [10.07, 7.4, 10.59], [0.85, 8.26, 3.31], [8.12, 2.16, 7.72], [5.57, 3.56, 9.15], [9.88, 3.57, 5.65], [2.9, 10.74, 8.92], [4.08, 0.84, 3.86], [4.78, 2.5, 0.69], [6.14, 8.18, 0.44], [1.07, 8.62, 5.95], [10.43, 1.02, 0.11], [2.9, 3.35, 4.18], [9.18, 10.68, 7.13], [9.21, 6.81, 3.17], [7.87, 6.12, 0.75], [1.44, 2.87, 6.55], [4.5, 6.11, 0.65], [8.48, 8.84, 1.77], [0.08, 9.58, 0.93], [1.15, 6.44, 1.19], [0.7, 8.97, 8.84], [2.22, 0.45, 0.81], [0.24, 6.23, 8.27], [5.35, 9.24, 9.03], [8.88, 3.91, 3.02], [2.25, 5.51, 6.21], [4.07, 9.15, 6.06], [3.92, 8.72, 2.88], [10.41, 6.29, 5.79]]}}, "density": {"method": "The volume that VASP's r²SCAN+rVV10 gave after the learned potential's quench.", "known_error": "It was 4% from the measured density (root mean square) in 45 oxide glasses and dense films.", "g_per_cm3": 7.32}, "thermal_conductivity": {"method": "Calculated by the harmonic theory of Allen and Feldman, in r²SCAN+rVV10 without spin, by our plane-wave PAW DFT code. That relaxed the cell's atoms again at its volume, to 0.003 eV/Å, and found its force constants by perturbation theory, at 500 eV and Γ. They were interpolated to 4×4×4 wavevectors, with the long-ranged forces of the Born charges. A mode's diffusivity sums its couplings to the others by the heat flux, and we gave that sum's delta function a Gaussian's standard deviation of 1.1 meV, which is four spacings of the lower half of the modes. The modes have Bose–Einstein statistics, and the structure is frozen at every temperature. Anharmonicity, the long free paths of sound waves, any electrons' heat and a film's interfaces are left out.", "known_error": "It usually reads low, and it failed its check on films. For about 55 bulk oxide glasses at room temperature, it gave a median 0.8 of the measured value, and 0.65 to 1.1 for eight in ten. About a quarter of those were measured as diffusivities, which we multiplied by our own heat capacities. For 19 oxide and nitride films the median was 0.8 too, but that range was 0.5 to 1.6, and it predicted the changes between one laboratory's films no better than assuming none. In–Zn and In–Ga–Zn oxides read 0.45 to 0.75, and no oxide of Hf or Zr could be checked. Other temperatures are nearly unchecked, and the cold values can be much lower still, as Si₃N₄'s was at 100 K.", "at_300_k_w_per_m_k": 0.874, "along_x_y_and_z_at_300_k_w_per_m_k": [0.882, 0.841, 0.899], "by_temperature_w_per_m_k": {"100 K": 0.414, "150 K": 0.586, "200 K": 0.716, "250 K": 0.808, "300 K": 0.874, "400 K": 0.955, "500 K": 0.999, "600 K": 1.03}}, "dielectric_response": {"method": "Perturbation theory in r²SCAN+rVV10 by our DFT code, on a shifted 2×2×2 mesh, with the ions' part from the harmonic modes at Γ. One soft mode can dominate that part in a cell.", "known_error": "These weren't themselves checked against measurements. In 356 oxide cells both constants were a median 2% above those of a method in VASP, whose static constant erred by about 25% against measured oxides. That one was 1.6 to 1.8 times too high for five of nine films with much La or Zr, and only 0.4 to 0.6 of the four highest measured constants, those of Nb₂O₅, SrTa₂O₆, LaLuO₃ and a bismuth borate.", "electronic_dielectric_constant": 3.87, "static_dielectric_constant": 17.4, "mean_born_charges_e": {"Hf": 4.8, "La": 4.2, "Mg": 2.09, "O": -2.34}}, "run_times": ["r²SCAN+rVV10 relaxation, perturbation theory with a field and Allen–Feldman sums in our DFT code (103 atoms): 899 s on 16 vCPUs (AMD EPYC)."]}